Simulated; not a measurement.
{"formula": "CeAcVN4", "space_group": "Cmcm", "property": "optical response and colour of a metal", "method": {"name": "r²SCAN", "program": "dft", "known_error": "In our tests on 21 metals, its reflectance near 633 nm missed the measured one by 4 percentage points in the median, but by 19 to 28 in copper, TiN and AuAl₂, and in an earlier test by 38 in VN."}, "notes": ["The spectrum is that of independent particles, without local fields or spin–orbit coupling. The free electrons' damping isn't calculated, but taken as 0.1 eV. The transitions between bands are smeared by 0.1 eV, and their lifetimes, which would smooth peaks and dips, are left out.", "A reflectance is a flat surface's at normal incidence, and the colour is that of its mirror reflection in daylight. They and ε are means over polarisations. The film is free-standing and has that mean ε, and the sunlight is AM1.5G. The sphere is far smaller than the wavelength, and a value for a range is a mean over photon energy.", "Correlation, which makes the electrons of a narrow f band heavier, is left out, so the real plasma energies are probably lower. r²SCAN misplaces the f levels of Ce, so the transitions from or to them are unreliable.", "The remaining notes are on the crystal's structure and ground state.", "r²SCAN leaves the 4f electron of trivalent Ce at the Fermi level, which can make an insulator a metal. A partly filled 4f shell has several states in r²SCAN, and a calculation can end in one that is up to 0.1 eV per atom above the lowest."], "caution": "Some of these results are doubtful; see the notes after them.", "values": {"unscreened_plasma_energy_of_free_electrons_eV": null, "polarisation_of_plasmon_and_onset": "none, as they are those of the mean ε", "lowest_plasmon_eV": null, "interband_onset_eV": null, "reflectance_percent": {"450 nm": 39, "550 nm": 37, "633 nm": 39, "650 nm": 39}, "permittivity_at_633_nm": {"ε1": 9.7, "ε2": 12}, "interband_ε2": {"0.5 eV": 5.5, "0.75 eV": 5.0, "1 eV": 5.9, "1.25 eV": 8.5, "1.5 eV": 11, "2 eV": 11, "3 eV": 10, "5 eV": 5.2}, "colour_CIELAB": {"L*": 67, "a*": 3, "b*": -1, "C*": 3}, "sunlight_absorbed_by_an_opaque_piece_percent": 62, "daylight_through_a_10_nm_film_percent": 38, "width_of_hyperbolic_range_eV": 0.0, "absorption_of_a_small_sphere_in_water_um2_per_um3": {"400 to 700 nm": 12, "700 to 1350 nm": 3.4}, "mean_interband_ε2_from_800_to_2500_nm": 7.0}, "structure": {"cell": {"a": 5.416, "b": 13.111, "c": 5.501}, "sites": [["Ce", "4c", 0, 0.1063, 0.25], ["Ac", "4c", 0, 0.3913, 0.25], ["V", "4c", 0, 0.7295, 0.25], ["N", "4c", 0, 0.5948, 0.25], ["N", "4c", 0, 0.9457, 0.25], ["N", "8d", 0.25, 0.25, 0]], "relaxed_in": "r²SCAN", "starting_structure": "a calculated one from the Alexandria database"}, "ground_state": {"method": "r²SCAN", "program": "dft", "energy_above_hull_meV_per_atom": 41, "magnetic_order": "none"}, "notes_on_the_results": {"notes": ["In this method it is a semimetal, whose few free carriers depend on how the Fermi level is smeared. Their plasma energy comes out about 0.9 eV (1.3 along a, 0.0 along b and 1.0 along c), which is too rough to count as a value, and the plasmon gets none either.", "Up to 8 eV, the mean ε₂ of the transitions between bands has local peaks of 11 at 1.9 eV, 11 at 2.8 eV and 7.2 at 6.0 eV. It is already over 1 at 0.3 eV, the lowest energy that is looked at, so no onset is given.", "Between 0.5 and 5 eV, a small sphere of it in water absorbs with its most prominent peak at 4.48 eV, where its cross-section for each volume is 42 μm² per μm³ and ε is 0.90 + 6.0i for the polarisation that absorbs most. The sphere's plasmon needs ε₁ near −3.5 and a small ε₂.", "From 6.66 eV to 7.07 eV, ε₁ is negative for one polarisation and positive for another, and that is the widest of several such stretches. But to count as hyperbolic it has to be larger in size than ε₂ in both, and no such range is 0.05 eV wide. Within that stretch it comes nearest at 6.80 eV, where ε is 3.5 + 5.8i along a, −0.47 + 8.3i along b and 2.7 + 5.7i along c.", "The remaining notes are on the crystal's structure and ground state.", "The ground state's bands, in r²SCAN, touch or overlap only slightly, and that functional can close a real gap."]}, "run_times": {"this_property": ["r²SCAN single point with independent-particle optics (14 atoms, 320 k-points, 119 empty bands, k·p interpolation between the k-points): 31 min on 16 vCPUs (Intel Xeon)."]}}